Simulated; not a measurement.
{"series": "Co adatoms at an A step (with a square microfacet) of metals' close-packed faces", "what_changes": "the substrate's metal", "about": "These values are gathered from the members' own records, and the series may have further members that aren't given here. A pair of members is compared in the methods that have both. The methods disagree on it if two put it in opposite orders, each by more than any stated margin, and it's otherwise too close to tell if one is within that margin. Signs are counted likewise. A percentage is null where the mean size is within the margin. Agreement between methods doesn't show that they're right.", "quantities": [{"quantity": "barrier for hopping along the step's foot, in eV", "methods_and_checks": ["Plane-wave PAW in the DFT code. Sites and paths were searched on a learned potential that was corrected to each member's first method, and were converged in every semilocal one, while any hybrid's values are single points. The steps lie only four to six rows apart, and wider terraces weren't tried. That, the slab's thinness and its k-mesh can each move a small value by a large part of itself. A barrier for hopping is the highest saddle on the lowest route that was found from the adatom's lowest site to a copy of it, less that site's energy. Against 5 measured barriers along steps, r²SCAN+rVV10's median error is 35% (0.27 eV), and against 10 measured Ehrlich–Schwoebel barriers it is 0.15 eV (120% of their mean size), with 0.68 eV the worst. PBEsol's are 39% and 136%, and RPBE's 30% and 98%. Always guessing the median measured value would err by 18% and 0.05 eV (44%), so both miss our marks. It was noticed afterwards that one measured descent probably counts from a trap at the step's brink. Counted so, r²SCAN+rVV10's median error falls to 0.10 eV (85%), which still misses. Real steps have kinks, at which descent can be easier."], "members": [{"member": "Mg(0001)", "note": "Its own record lists a doubt, and the adatom is only metastable on the surface."}, {"member": "Al(111)", "note": "Its own record lists a doubt, and the adatom is only metastable on the surface."}, {"member": "Co(0001)"}, {"member": "fcc Co(111)"}, {"member": "Ni(111)"}, {"member": "Cu(111)"}, {"member": "Zn(0001)", "note": "Its own record lists a doubt, and the adatom is only metastable on the surface."}, {"member": "Zr(0001)", "note": "Its own record lists a doubt."}, {"member": "Ru(0001)", "note": "Its own record lists a doubt."}, {"member": "Rh(111)", "note": "Its own record lists a doubt."}, {"member": "Pd(111)", "note": "Its own record lists a doubt, and the adatom is only metastable on the surface."}, {"member": "Ag(111)"}, {"member": "Re(0001)", "note": "Its own record lists a doubt."}, {"member": "Os(0001)"}, {"member": "Ir(111)"}, {"member": "Pt(111)", "note": "Its own record lists a doubt."}, {"member": "Au(111)"}], "agreement": {"margin": 0.02}}, {"quantity": "Ehrlich–Schwoebel barrier, by a hop, in eV"}, {"quantity": "Ehrlich–Schwoebel barrier, by exchange, in eV"}, {"quantity": "energy at the step's foot, from the terrace, in eV", "methods_and_checks": ["Plane-wave PAW in the DFT code. Sites and paths were searched on a learned potential that was corrected to each member's first method, and were converged in every semilocal one, while any hybrid's values are single points. The steps lie only four to six rows apart, and wider terraces weren't tried. That, the slab's thinness and its k-mesh can each move a small value by a large part of itself. It is negative where the step's foot binds the adatom more strongly than the terrace does. It wasn't checked against measurements."], "members": [{"member": "Mg(0001)", "note": "Its own record lists a doubt, and the adatom is only metastable on the surface."}, {"member": "Al(111)", "note": "Its own record lists a doubt, and the adatom is only metastable on the surface."}, {"member": "Co(0001)"}, {"member": "fcc Co(111)"}, {"member": "Ni(111)"}, {"member": "Cu(111)"}, {"member": "Zr(0001)", "note": "Its own record lists a doubt."}, {"member": "Ru(0001)", "note": "Its own record lists a doubt."}, {"member": "Rh(111)", "note": "Its own record lists a doubt."}, {"member": "Pd(111)", "note": "Its own record lists a doubt, and the adatom is only metastable on the surface."}, {"member": "Ag(111)"}, {"member": "Re(0001)", "note": "Its own record lists a doubt."}, {"member": "Os(0001)"}, {"member": "Ir(111)"}, {"member": "Pt(111)", "note": "Its own record lists a doubt."}, {"member": "Au(111)"}]}, {"quantity": "adsorption energy at the step's foot, in eV", "methods_and_checks": ["Plane-wave PAW in the DFT code. Sites and paths were searched on a learned potential that was corrected to each member's first method, and were converged in every semilocal one, while any hybrid's values are single points. The steps lie only four to six rows apart, and wider terraces weren't tried. That, the slab's thinness and its k-mesh can each move a small value by a large part of itself. An adsorption energy is from the clean slab and the free atom, and is negative where the atom binds. Against 26 measured adsorption energies of metal atoms, nearly all on metals, r²SCAN+rVV10's median error is 26% (0.53 eV; always guessing the measured median gives 15%), and it binds too strongly in 21. That misses our mark of 10%."], "members": [{"member": "Mg(0001)", "note": "Its own record lists a doubt, and the adatom is only metastable on the surface."}, {"member": "Al(111)", "note": "Its own record lists a doubt, and the adatom is only metastable on the surface."}, {"member": "Co(0001)"}, {"member": "fcc Co(111)"}, {"member": "Ni(111)"}, {"member": "Cu(111)"}, {"member": "Zn(0001)", "note": "Its own record lists a doubt, and the adatom is only metastable on the surface."}, {"member": "Zr(0001)", "note": "Its own record lists a doubt."}, {"member": "Ru(0001)", "note": "Its own record lists a doubt."}, {"member": "Rh(111)", "note": "Its own record lists a doubt."}, {"member": "Pd(111)", "note": "Its own record lists a doubt, and the adatom is only metastable on the surface."}, {"member": "Ag(111)"}, {"member": "Re(0001)", "note": "Its own record lists a doubt."}, {"member": "Os(0001)"}, {"member": "Ir(111)"}, {"member": "Pt(111)", "note": "Its own record lists a doubt."}, {"member": "Au(111)"}], "agreement": {"margin": 0.02, "all methods": {"on_each_member's_sign": {"agree": 17, "disagree": 0}, "on_each_pair's_order": {"agree": 114, "disagree": 16, "too_close_to_tell": 6}}}}]}